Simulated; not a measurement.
{"formula": "CuGaSe2", "space_group": "I-42d", "property": "an insulator's quasiparticle gap, as photoemission measures it", "method": {"name": "G₀W₀, starting from the crystal as relaxed in r²SCAN", "program": "dft", "settings": {"start": "r²SCAN"}, "as_run": ["G₀W₀ from r²SCAN, by the DFT code, on the structure that r²SCAN relaxed in the DFT code, with the screening's full dependence on frequency and without spin–orbit coupling or phonons."], "by_quantity": ["band gap, least direct gap: G₀W₀ from r²SCAN"], "in_general": "One step of many-body perturbation theory corrects a starting functional's band edges for screened exchange and correlation. Excitons, phonons and spin–orbit coupling, which usually lower absorption edges, are left out. Started from r²SCAN it averaged 0.1 eV above 24 simple solids' measured gaps, and started from HSE06 0.3, scattering by 0.2. Those tests extrapolated the basis, where this calculation takes the DFT code's correction for it, and their errors needn't hold where compact d or f levels form a band edge. The DFT code calculates the quasiparticle levels. Our own scripts extrapolate them in k-points, apply the DFT code's correction for the incomplete basis, interpolate the corrections onto the crystal's denser bands, and for heavy atoms may estimate spin–orbit coupling from its effect in r²SCAN."}, "notes": ["G₀W₀ from r²SCAN, by the DFT code, on the structure that r²SCAN relaxed in the DFT code, with the screening's full dependence on frequency and without spin–orbit coupling or phonons."], "caution": "Some of these results are doubtful; see the notes after them.", "structure": {"cell": {"a": 5.608, "c": 11.097}, "sites": [["Cu", "4a", 0, 0, 0], ["Ga", "4b", 0, 0, 0.5], ["Se", "8d", 0.2464, 0.25, 0.125]], "relaxed_in": "r²SCAN", "starting_structure": "a measured one from the Crystallography Open Database"}, "values": {"band_gap_by_G₀W₀_from_r²SCAN_in_eV": 1.34, "least_direct_gap_by_G₀W₀_from_r²SCAN_in_eV": 1.34, "excess_of_the_least_direct_gap_over_the_band_gap_by_G₀W₀_from_r²SCAN_in_eV": 0}, "notes_on_the_results": {"notes": ["Band gap by G₀W₀: 1.34 eV, direct, at Γ.", "In r²SCAN, G₀W₀'s two edge states lie 0.57 eV apart. With bare exact exchange in place of r²SCAN's exchange and correlation they would lie 9.0 eV apart, so screening takes back 7.7 eV. The quasiparticles' weights Z are 0.69 at the top and 0.76 at the bottom.", "Convergence: 75 k-points, with the screening and the empty bands cut off at 100 eV, give an unconverged 0.93 eV between the final edge states. Extrapolating the mesh, from 32 and 75 points, changes that by +0.07 eV. The DFT code's own correction for the incomplete basis, taken from two further runs on that finer mesh, one without it and one with it and with the program's own choice of bands and screening cutoff, changes those states' separation by +0.35 eV. The numerical error is about ±0.26 eV, mostly from the basis. That error's share from the basis isn't measured for this crystal, but is taken as 40% of the correction, and at least 0.25 eV.", "The compact d levels of Cu converge very slowly with the basis in GW, so where they form a band edge, the gap rests on the DFT code's correction for that basis, and may be off by a few tenths of an eV. Spin–orbit coupling narrows r²SCAN's gap by 0.03 eV."], "on_the_method": {"caveats": ["The compact d levels of Cu converge very slowly with the basis in GW, so where they form a band edge, the gap rests on the DFT code's correction for that basis, and may be off by a few tenths of an eV.", "The numerical error is about ±0.26 eV, mostly from the basis. That error's share from the basis isn't measured for this crystal, but is taken as 40% of the correction, and at least 0.25 eV."], "uncertainty_of_the_calculation": {"band gap": "0.26 eV"}}}, "run_times": {"this_calculation": ["G₀W₀@r²SCAN quasiparticle energies with their ground state (8 atoms, 32 k-points, 460 bands, 100 eV screening cutoff): 2.9 min on 4 vCPUs (Intel Xeon).", "G₀W₀@r²SCAN quasiparticle energies with their ground state (8 atoms, 75 k-points, 460 bands, 100 eV screening cutoff): 6.4 min on 16 vCPUs (Intel Xeon).", "G₀W₀@r²SCAN quasiparticle energies without the basis correction, with their ground state (8 atoms, 75 k-points, 460 bands, 100 eV screening cutoff): 54 s on 4 vCPUs (Intel Xeon).", "G₀W₀@r²SCAN quasiparticle energies with the basis correction, with their ground state (8 atoms, 75 k-points, 308 bands, 100 eV screening cutoff): 56 s on 4 vCPUs (Intel Xeon).", "r²SCAN single point with band energies, 2 runs (8 atoms, 147 k-points): 8 s (bands at 1 k-point) and 10 s (bands at 11 k-points) on 4 vCPUs (Intel Xeon).", "r²SCAN+SOC single point with band energies (8 atoms, 5×5×5 k-mesh, with a search for the band edges over many further k-points): 2.2 min on 16 vCPUs (Intel Xeon).", "Together these used 2.6 vCPU-hours."]}}